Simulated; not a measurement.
{"formula": "Ba3RhCu", "space_group": "P2_1/m", "property": "Bader charges", "method": {"name": "r²SCAN, with Bader's analysis of the density", "program": "our DFT code", "known_error": "In our tests on over 100 crystals, our DFT code's and VASP's mean charges of an element differed by 0.01 e in the median, and by about 0.3 e at most, in perchlorates, where our DFT code's match a calculation with all the electrons."}, "notes": ["Sites are numbered by element in the order of the structure's list, and are given only where an element's atoms differ by 0.05 e or more.", "A Bader charge is not an oxidation state: in a salt it's usually smaller, and in an alloy it also counts how the atoms share the space.", "Our own script averages the atoms' charges, and gives any maximum of the density on a bond between two like atoms of a non-metal or metalloid to those atoms.", "Electrons between the atoms, as in an electride, count as an atom's unless the density has a maximum there."], "values": {"mean_charges_e": {"Ba": 0.91, "Rh": -1.68, "Cu": -1.05}, "charges_of_unlike_sites_e": {"Ba1": 0.87, "Ba2": 0.91, "Ba3": 0.94}, "mean_basin_volumes_Å3": {"Ba": 37.4, "Rh": 37.6, "Cu": 35.1}}, "structure": {"cell": {"a": 7.528, "b": 4.339, "c": 11.595, "beta": 102.65}, "sites": [["Ba", "2e", 0.2217, 0.25, 0.0756], ["Ba", "2e", 0.2553, 0.25, 0.4278], ["Ba", "2e", 0.7748, 0.25, 0.2425], ["Rh", "2e", 0.906, 0.25, 0.7801], ["Cu", "2e", 0.5654, 0.25, 0.7158]], "relaxed_in": "r²SCAN", "starting_structure": "a calculated one from the Alexandria database"}, "ground_state": {"method": "r²SCAN", "program": "our DFT code", "energy_above_hull_meV_per_atom": 69, "magnetic_order": "none"}, "run_times": {"this_property": ["Our DFT code, r²SCAN single point with Bader charges (10 atoms, 252 k-points): 17 s on 16 vCPUs (AMD EPYC)."]}}